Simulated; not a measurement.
{"formula": "HgP2", "space_group": "P4_32_12", "property": "doping limits", "method": {"name": "r²SCAN supercells of the charged native defects, at one k-point, corrected for their size, and set against HSE06's band edges", "program": "VASP 6.6.1, with our DFT code for the band edges and the permittivity, and pydefect 0.10.1 for the correction", "known_error": "Where two crystals' limits differed by 0.75 eV or more, the one with the lower value had reached the higher measured carrier density in 26 of 26 p-type pairs, mostly against three oxides, and 36 of 47 n-type ones, and in wide gaps the limits can be too hopeful by 0.7 eV or more."}, "notes": ["The limits are from vacancies of Hg and P; interstitial Hg and P; the antisites Hg on P and P on Hg. Net charges are in brackets, with any spin. The elements' usual charges are no guide here, so each is taken with its electrons paired at growing charges of both signs, up to one that is too great for it, and beyond 4 only as far as its ions' full charges lead. Unpaired electrons are tried where one of those states has a level for them. A listed state needn't be the defect's stable one anywhere in the gap, and at a high charge may include carriers that the host traps beside it. A defect that rebuilds its bonds in a way that wasn't calculated may cost less, which would make a limit too hopeful. The supercell has 96 atoms, and its images lie 10.6 Å apart. There, at one mean-value k-point, away from Γ, VASP relaxed 81 defect structures with PBEsol, and then, with r²SCAN, each defect's best at each charge that it held. A relaxation stops, often at its first step in the second functional, once it is predicted to gain under 4 meV more in the first or 8 meV in the second, and that gain is counted. One that runs out of steps may have up to 50 meV left. The size correction (after Kumagai and Oba) uses a static permittivity of 15.4 to 15.8 by axis.", "A limit is the Fermi level at which the first of these native defects costs nothing, and says nothing of whether a dopant dissolves or is shallow.", "The remaining notes are on the crystal's structure and ground state.", "The gap in r²SCAN is typically 20 to 30% too narrow, by our tests."], "caution": "Some of these results are doubtful; see the notes after them.", "structure": {"cell": {"a": 5.291, "c": 19.747}, "sites": [["Hg", "8b", 0.1294, 0.3486, 0.2047], ["P", "8b", 0.0181, 0.0192, 0.6257], ["P", "8b", 0.1892, 0.708, 0.4343]], "relaxed_in": "r²SCAN", "starting_structure": "a guess, made by putting other elements into another crystal's structure, and relaxing or resizing it with learned potentials"}, "values": {"host_band_gap_eV": 1.82, "p_type_limit_above_valence_band_eV": -0.27, "n_type_limit_below_conduction_band_eV": 0.41, "growth_for_these_limits": "the best for each doping"}, "ground_state": {"method": "r²SCAN", "program": "our DFT code", "energy_above_hull_meV_per_atom": 0, "magnetic_order": "none"}, "notes_on_the_results": {"notes": ["Aligned by the mean electrostatic potential, HSE06's valence-band top lies 0.25 eV below r²SCAN's, and its conduction-band bottom 0.20 eV above r²SCAN's, whose gap is 1.36 eV with the supercell's settings. These values leave out spin–orbit coupling, which hardly changes the ground state's gap. The chemical potentials are bounded by the crystal's competing phases, calculated in our DFT code with r²SCAN at 0 K. Any lower form of its own formula is ignored.", "p-type limit: −0.27 eV, counted from the valence-band top into the gap, and so inside the band. Only with the Fermi level there would interstitial Hg (2+) cost nothing. By HSE06's edges that is too near the edge to tell whether p-type doping is hindered. This is in the growth that favours p-type doping most, with chemical potentials, counted from the elements at 0 K, of −0.02 eV for Hg and 0.00 eV for P, in equilibrium with elemental P.", "In that growth, with the Fermi level at the valence-band top, the formation energies, in the order in which the donors would pin it, are 0.55 eV for interstitial Hg (2+), 1.00 eV for P on Hg (3+), 1.07 eV for interstitial P (3+), 0.83 eV for P on Hg (2+, spin 1/2), 1.48 eV for interstitial P (2+, spin 1/2), 0.75 eV for Hg on P (+), 0.92 eV for P on Hg (+), 1.87 eV for the P vacancy (2+, spin 1/2), 1.38 eV for interstitial P (+), 1.47 eV for interstitial Hg (+, spin 1/2), 1.73 eV for the P vacancy (+) and 2.59 eV for the Hg vacancy (+, spin 1/2). Where a defect costs more at a greater charge, by these energies it never takes that charge with the Fermi level in the gap. Interstitial Hg (2+) has 3 P at 2.46 to 2.93 Å and 1 Hg at 2.85 Å, and one Hg atom has moved 1.4 Å away from it.", "n-type limit: 0.41 eV, counted from the conduction-band bottom into the gap. With the Fermi level there, the Hg vacancy (2−) costs nothing. This is in the growth that favours n-type doping most, with chemical potentials, counted from the elements at 0 K, of 0.00 eV for Hg and −0.01 eV for P, in equilibrium with elemental Hg.", "In that growth, with the Fermi level at the conduction-band bottom, the formation energies, in the order in which the acceptors would pin it, are −0.83 eV for the Hg vacancy (2−), 0.01 eV for the P vacancy (3−), 0.70 eV for the P vacancy (2−, spin 1/2), 1.43 eV for Hg on P (3−), 1.23 eV for Hg on P (2−, spin 1/2), 0.63 eV for the P vacancy (−), 0.79 eV for the Hg vacancy (−, spin 1/2), 2.72 eV for interstitial P (3−), 1.00 eV for P on Hg (−), 1.11 eV for Hg on P (−), 2.67 eV for interstitial P (2−, spin 1/2) and 1.50 eV for interstitial P (−). Where a defect costs more at a greater charge, by these energies it never takes that charge with the Fermi level in the gap. Around the Hg vacancy (2−), its 4 nearest P (at first 2.51 to 2.61 Å away) move about 0.2 Å inwards.", "The Hg vacancy (2+), the P vacancy (3+), interstitial Hg (4+), interstitial Hg (3+), Hg on P (3+) and Hg on P (2+) are left out, since each doesn't hold that charge here, and takes electrons from the valence band or from distant atoms. The Hg vacancy (4−), the Hg vacancy (3−), interstitial Hg (2−), interstitial Hg (−), P on Hg (3−) and P on Hg (2−) are left out, since each doesn't hold that charge here, and gives electrons to the conduction band or to distant atoms. Whether a defect holds a charge was tested only in PBEsol or r²SCAN, so a state that is left out might be held with the Fermi level between r²SCAN's band edge and HSE06's. The p-type limit lies beyond r²SCAN's own band edge, so such a state could pin the Fermi level sooner. A hole or an electron in a wide orbital that is made of a band's own states is taken to move with that band's edge from r²SCAN to HSE06. The formation energies above include that change, which is 0.75 eV for the Hg vacancy (+, spin 1/2), 0.50 eV for the P vacancy (+), 0.75 eV for the P vacancy (2+, spin 1/2), 0.25 eV for interstitial P (2+, spin 1/2), 0.50 eV for P on Hg (3+), 0.25 eV for P on Hg (2+, spin 1/2), 0.25 eV for the Hg vacancy (−, spin 1/2), 0.41 eV for interstitial P (3−), 0.20 eV for interstitial P (2−, spin 1/2), 0.41 eV for Hg on P (3−) and 0.20 eV for Hg on P (2−, spin 1/2).", "Another form of this crystal is 3 meV per atom lower, so this one may be unstable to a distortion that this supercell can't hold."]}, "run_times": {"this_property": ["Our DFT code, r²SCAN single point (24 atoms, 18 k-points): 10 s on 4 vCPUs (AMD EPYC).", "Our DFT code, HSE06 single point with band energies (24 atoms, 36 k-points, bands at 2 k-points): 2.8 min on 32 vCPUs (Intel Xeon).", "Our DFT code, r²SCAN single point with band energies (24 atoms, 36 k-points, bands at 4 k-points): 19 s on 4 vCPUs (AMD EPYC).", "Our DFT code, r²SCAN DFPT Γ-point phonons, permittivity and Born charges with their ground state (24 atoms, 50 k-points, further k-points of its own for the field's response): 3.1 min on 16 vCPUs (AMD EPYC).", "pydefect, finite-size charge corrections, 105 runs: 2 to 3 s each on 4 vCPUs, summing to 4.0 min.", "Its runs, timed or not, include those on the perfect crystal, and any on an element, but not those behind its hull of competing phases."]}}